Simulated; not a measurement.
{"formula": "Sc2FeCuC", "space_group": "P4/mmm", "property": "altermagnetism and spin splitting", "method": {"name": "r²SCAN", "program": "dft", "known_error": "Its classing of a given order agreed with a second analysis for all 137 antiferromagnets in our tests, so it is as sure as the calculated order and structure."}, "notes": ["In the calculated order, spins are opposed in all of the Fe–Fe pairs at 3.65 Å and in none at 4.53 Å. The real crystal's pattern can be another.", "The remaining notes are on the crystal's structure and ground state.", "r²SCAN puts the magnetic metals Cr, Fe and Co too low in energy beside many of their compounds, so one that has been made can seem unstable, most of all where that element is among its competing phases.", "r²SCAN can give a metal moments that are too large, or that the real one lacks, and can choose the wrong order."], "structure": {"cell": {"a": 4.535, "c": 3.65}, "sites": [["Sc", "2e", 0, 0.5, 0.5], ["Fe", "1a", 0, 0, 0], ["Cu", "1c", 0.5, 0.5, 0], ["C", "1b", 0, 0, 0.5]], "relaxed_in": "r²SCAN", "starting_structure": "a calculated one from the Alexandria database"}, "values": {"is_altermagnet": false, "largest_spin_moment_within_a_sphere_μB": 1.84}, "ground_state": {"method": "r²SCAN", "program": "dft", "energy_above_hull_meV_per_atom": 78, "magnetic_order": "antiferromagnetic"}, "notes_on_the_results": {"notes": ["It isn't an altermagnet, since a translation takes one spin's atoms to the other's, which makes the two spins' bands the same at every k-point. None of the orders that were searched is one."]}}